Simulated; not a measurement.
{"formula": "MgCoGe2O6", "space_group": "P-1", "property": "phonon spectrum", "method": {"name": "harmonic phonons by finite displacements in r²SCAN+U", "program": "The DFT code for the forces and phonopy 4.13 for the interpolation, with our own scripts for the force constants and sums", "known_error": "In our tests of r²SCAN on magnetic insulators, mostly with a U, the highest optical frequency at Γ, without any longitudinal shift, was typically 1% from the measured one and at worst 35% (17 crystals), and the entropy, which lacks the spins' part, up to 22% too low (4)."}, "notes": ["The force constants are from frozen waves at 8 distinct wavevectors, on a superlattice that is at least 10 Å across.", "The LO–TO splitting is from Born charges and ε∞ found by perturbation theory with PBEsol+U, on the crystal as relaxed in PBEsol+U, with a U of 3.32 eV on Co, so the longitudinal modes and the highest frequency are less sure than the rest.", "The optical frequencies at Γ are without the shift of the longitudinal modes.", "The sums over the modes are given whether or not the crystal survives to each temperature, and leave out anharmonicity, thermal expansion and the spins' part.", "An instability between the calculated wavevectors could be missed, as could a weak one to a uniform strain.", "The Debye temperature is that of a Debye spectrum with the same mean frequency, and can lie far from the usual one, which rests on the sound waves.", "The dispersion's lines are in the reciprocal axes of the conventional cell, and run from Γ up to the wave that doubles the primitive cell. A point with * is interpolated, which is least sure for the lowest branches, and can make a real mode imaginary. At ζ = 0 the longitudinal modes have their shift for that direction.", "Wavevectors q are in the reciprocal axes of the conventional cell.", "The remaining notes are on the crystal's structure and ground state.", "In our tests on oxides, the gap in r²SCAN with a U missed measured ones by 0.5 eV on average, and was about as often too wide as too narrow.", "r²SCAN+U can choose the wrong magnetic order, or give one to a crystal that really has none.", "With a U, an order of the d orbitals can distort a crystal far more than it really does."], "caution": "Some of these results are doubtful; see the notes after them.", "structure": {"cell": {"a": 5.169, "b": 6.581, "c": 6.586, "alpha": 85.66, "beta": 82.48, "gamma": 82.18}, "sites": [["Mg", "2i", 0.2503, 0.2321, 0.2694], ["Co", "2i", 0.2491, 0.5905, 0.9065], ["Ge", "2i", 0.2097, 0.104, 0.7937], ["Ge", "2i", 0.2913, 0.7076, 0.3957], ["O", "2i", 0.099, 0.9316, 0.2907], ["O", "2i", 0.117, 0.6417, 0.625], ["O", "2i", 0.1346, 0.2903, 0.9747], ["O", "2i", 0.3652, 0.5251, 0.2115], ["O", "2i", 0.3852, 0.8744, 0.859], ["O", "2i", 0.3999, 0.2084, 0.5694]], "relaxed_in": "r²SCAN+U (U = 2.3 eV on Co)", "starting_structure": "a calculated one from the Materials Project"}, "values": {"has_imaginary_modes": false, "highest_frequency_cm-1": 891, "optical_frequencies_at_gamma_cm-1": [115, 119, 153, 159, 162, 170, 173, 179, 195, 204, 210, 211, 240, 249, 257, 260, 263, 279, 284, 288, 297, 299, 300, 305, 320, 323, 328, 354, 364, 364, 381, 390, 395, 404, 406, 412, 452, 462, 463, 466, 474, 543, 569, 585, 595, 687, 688, 707, 712, 741, 770, 776, 783, 823, 832, 837, 840], "highest_longitudinal_frequency_at_gamma_cm-1": 880, "frequencies_at_zone_boundary_cm-1": {"q = (0, 1/2, 0)": [77, 80, 91, 97, 131, 149, 158, 165, 174, 177, 190, 196, 198, 210, 218, 228, 237, 250, 254, 258, 280, 282, 286, 294, 303, 306, 313, 313, 334, 345, 355, 361, 369, 377, 397, 401, 407, 419, 439, 439, 464, 469, 469, 475, 551, 572, 581, 607, 686, 688, 714, 716, 763, 778, 786, 788, 820, 827, 838, 885], "q = (0, 0, 1/2)": [78, 80, 91, 97, 131, 148, 155, 164, 172, 182, 190, 197, 197, 208, 218, 227, 233, 248, 253, 260, 279, 282, 288, 297, 305, 306, 310, 311, 333, 345, 358, 365, 371, 377, 397, 397, 406, 415, 437, 440, 465, 466, 472, 478, 551, 572, 581, 607, 686, 688, 717, 717, 762, 776, 783, 789, 817, 832, 841, 882], "q = (0, 1/2, 1/2)": [95, 105, 108, 115, 116, 138, 150, 165, 180, 185, 186, 191, 202, 210, 213, 220, 223, 249, 251, 270, 273, 273, 277, 288, 296, 305, 324, 336, 338, 343, 361, 368, 372, 377, 385, 399, 406, 417, 426, 428, 462, 463, 484, 487, 540, 573, 575, 611, 686, 688, 716, 736, 753, 762, 780, 810, 819, 821, 831, 891], "q = (1/2, 0, 0)": [104, 106, 120, 121, 138, 139, 157, 161, 180, 184, 187, 187, 191, 194, 228, 231, 235, 235, 244, 245, 264, 265, 277, 281, 300, 302, 315, 315, 337, 343, 351, 357, 372, 376, 389, 391, 415, 417, 435, 436, 459, 462, 504, 506, 575, 575, 588, 589, 697, 700, 723, 724, 764, 767, 790, 791, 825, 829, 839, 843], "q = (1/2, 0, 1/2)": [118, 120, 123, 142, 142, 147, 148, 156, 166, 177, 181, 191, 197, 211, 218, 223, 232, 235, 244, 247, 268, 272, 283, 284, 300, 305, 310, 334, 338, 345, 350, 358, 359, 367, 381, 398, 408, 412, 421, 452, 454, 459, 490, 515, 567, 575, 592, 598, 695, 704, 722, 722, 765, 765, 782, 791, 823, 833, 841, 845], "q = (1/2, 1/2, 0)": [119, 121, 125, 142, 144, 148, 148, 163, 168, 176, 178, 186, 194, 211, 214, 224, 232, 239, 241, 249, 267, 271, 280, 283, 300, 308, 310, 336, 337, 343, 352, 352, 362, 372, 383, 398, 406, 410, 421, 453, 455, 459, 489, 516, 567, 575, 592, 598, 699, 703, 720, 721, 763, 768, 783, 788, 825, 830, 841, 849], "q = (1/2, 1/2, 1/2)": [123, 123, 137, 138, 149, 151, 158, 160, 164, 168, 168, 171, 205, 207, 222, 223, 228, 230, 254, 257, 265, 267, 295, 296, 308, 310, 319, 321, 336, 337, 344, 351, 360, 364, 381, 383, 410, 411, 437, 439, 448, 448, 505, 506, 569, 569, 600, 600, 699, 702, 718, 719, 756, 758, 794, 796, 825, 829, 843, 846]}, "dispersion_cm-1": {"(ζ, 0, 0)": {"ζ = 0": [0, 0, 0, 115, 119, 153, 159, 162, 170, 173, 179, 195, 204, 210, 214, 240, 249, 258, 260, 263, 279, 284, 288, 297, 299, 300, 305, 320, 323, 328, 359, 364, 366, 381, 390, 404, 407, 412, 426, 452, 463, 466, 474, 503, 567, 569, 585, 595, 687, 707, 712, 724, 770, 771, 776, 783, 823, 837, 838, 856], "ζ = 1/4*": [60, 62, 114, 122, 131, 146, 148, 162, 170, 177, 179, 182, 196, 215, 218, 226, 234, 247, 257, 263, 264, 272, 282, 292, 303, 304, 314, 319, 341, 345, 354, 361, 366, 370, 391, 395, 399, 423, 425, 444, 462, 464, 489, 511, 562, 579, 585, 595, 692, 702, 719, 724, 767, 769, 783, 787, 825, 833, 835, 852], "ζ = 1/2": [104, 106, 120, 121, 138, 139, 157, 161, 180, 184, 187, 187, 191, 194, 228, 231, 235, 235, 244, 245, 264, 265, 277, 281, 300, 302, 315, 315, 337, 343, 351, 357, 372, 376, 389, 391, 415, 417, 435, 436, 459, 462, 504, 506, 575, 575, 588, 589, 697, 700, 723, 724, 764, 767, 790, 791, 825, 829, 839, 843]}, "(0, ζ, 0)": {"ζ = 0": [0, 0, 0, 115, 119, 153, 159, 162, 170, 175, 180, 195, 204, 210, 212, 244, 249, 260, 263, 272, 280, 284, 294, 297, 299, 300, 307, 320, 324, 328, 354, 364, 366, 390, 395, 404, 407, 411, 441, 452, 463, 463, 471, 474, 553, 569, 585, 601, 687, 688, 707, 716, 770, 773, 783, 787, 823, 833, 837, 876], "ζ = 1/4*": [44, 45, 85, 114, 116, 145, 152, 163, 173, 178, 188, 196, 201, 213, 216, 234, 246, 253, 259, 265, 283, 284, 286, 296, 297, 305, 309, 317, 330, 337, 354, 364, 367, 381, 398, 401, 406, 416, 439, 445, 463, 466, 471, 475, 552, 570, 583, 604, 687, 688, 710, 717, 766, 776, 784, 787, 822, 829, 838, 881], "ζ = 1/2": [77, 80, 91, 97, 131, 149, 158, 165, 174, 177, 190, 196, 198, 210, 218, 228, 237, 250, 254, 258, 280, 282, 286, 294, 303, 306, 313, 313, 334, 345, 355, 361, 369, 377, 397, 401, 407, 419, 439, 439, 464, 469, 469, 475, 551, 572, 581, 607, 686, 688, 714, 716, 763, 778, 786, 788, 820, 827, 838, 885]}, "(0, 0, ζ)": {"ζ = 0": [0, 0, 0, 115, 119, 153, 159, 162, 170, 173, 181, 195, 204, 210, 213, 244, 249, 260, 263, 272, 279, 284, 295, 297, 299, 300, 308, 320, 324, 328, 357, 364, 364, 390, 393, 404, 407, 411, 437, 452, 463, 464, 471, 474, 554, 569, 585, 601, 687, 688, 707, 720, 767, 770, 783, 788, 823, 837, 838, 872], "ζ = 1/4*": [43, 45, 84, 114, 116, 145, 150, 162, 174, 178, 188, 196, 202, 211, 216, 234, 246, 252, 260, 266, 280, 283, 286, 297, 297, 305, 309, 317, 330, 337, 356, 363, 369, 383, 395, 400, 405, 416, 436, 446, 464, 465, 472, 476, 552, 571, 583, 604, 687, 688, 711, 720, 764, 773, 783, 789, 820, 833, 840, 877], "ζ = 1/2": [78, 80, 91, 97, 131, 148, 155, 164, 172, 182, 190, 197, 197, 208, 218, 227, 233, 248, 253, 260, 279, 282, 288, 297, 305, 306, 310, 311, 333, 345, 358, 365, 371, 377, 397, 397, 406, 415, 437, 440, 465, 466, 472, 478, 551, 572, 581, 607, 686, 688, 717, 717, 762, 776, 783, 789, 817, 832, 841, 882]}}, "density_of_states": {"bin_width_cm-1": 50, "percent_of_modes": [0, 2, 8, 11, 9, 10, 10, 9, 7, 6, 1, 5, 1, 2, 4, 6, 6, 1]}, "mean_frequency_cm-1": 401, "mean_frequency_by_element_cm-1": {"Mg": 311, "Co": 213, "Ge": 297, "O": 482}, "debye_temperature_of_the_mean_frequency_K": 769, "widest_gap_cm-1": 74, "branch_groups": [{"branches": 44, "range_cm-1": [0, 521], "kinetic_energy_percent": {"O": 50, "Ge": 23, "Co": 14, "Mg": 13}}, {"branches": 4, "range_cm-1": [540, 611], "kinetic_energy_percent": {"O": 83, "Ge": 16}}, {"branches": 8, "range_cm-1": [685, 810], "kinetic_energy_percent": {"O": 89, "Ge": 11}}, {"branches": 4, "range_cm-1": [817, 891], "kinetic_energy_percent": {"O": 87, "Ge": 12}}], "zero_point_energy_meV_per_atom": 74.6, "vibrational_free_energy_meV_per_atom": {"50 K": 74, "100 K": 73, "200 K": 66, "298 K": 52, "600 K": -25, "1000 K": -182}, "vibrational_entropy_J_per_K_mol_atoms": {"50 K": 0.7, "100 K": 3.4, "200 K": 10.4, "298 K": 16.9, "600 K": 31.4, "1000 K": 43.4}, "isochoric_heat_capacity_J_per_K_mol_atoms": {"50 K": 1.8, "100 K": 6.6, "200 K": 14.0, "298 K": 18.1, "600 K": 22.7, "1000 K": 24.1}, "isochoric_specific_heat_at_298_K_J_per_g_K": 0.558, "mean_on_site_force_constant_N_per_m": {"Mg": 155, "Co": 185, "Ge": 569, "O": 264}, "rms_displacement_along_one_axis_at_298_K_Å": {"Mg": 0.076, "Co": 0.069, "Ge": 0.062, "O": 0.077}, "rms_displacement_along_one_axis_at_0_K_Å": {"Mg": 0.051, "Co": 0.04, "Ge": 0.034, "O": 0.054}, "rms_displacement_by_axis_at_298_K_Å": {"Mg": {"a": 0.071, "b": 0.08, "c": 0.08}, "Co": {"a": 0.067, "b": 0.071, "c": 0.071}, "Ge": {"a": 0.062, "b": 0.063, "c": 0.063}, "O": {"a": 0.075, "b": 0.079, "c": 0.079}}}, "ground_state": {"method": "r²SCAN+U", "program": "dft", "energy_above_hull_meV_per_atom": 8, "magnetic_order": "antiferromagnetic"}, "notes_on_the_results": {"notes": ["The zone's boundary is listed only where a wave doubles the cell. The softest mode there has 49% of its kinetic energy on Ge, 23% on O and 22% on Co, and moves the atoms mostly along c.", "The forces are those of its calculated antiferromagnetic order at 0 K.", "Its d or f orbitals are ordered, and how its modes split depends on which of their states the search found.", "The remaining notes are on the crystal's structure and ground state.", "The crystal's structure is within 0.1 Å of space group C2/c.", "The crystal's relaxation began in space group C2/c with 20 atoms in the primitive cell, and didn't keep that symmetry."]}, "run_times": {"this_property": ["r²SCAN+U single point, 271 runs (spin-polarised): from 39 s (40 atoms, 64 k-points) to 3.8 min (80 atoms, 32 k-points) on 16 vCPUs, summing to 8.3 h.", "PBEsol+U single point, 2 runs (40 atoms, 24 k-points, spin-polarised): 14 to 16 s each on 16 vCPUs (AMD EPYC).", "PBEsol+U search for the lowest filling of the orbitals (40 atoms, 6 k-points, spin-polarised, light settings): 3.8 min on 4 vCPUs (AMD EPYC).", "PBEsol+U relaxation, 2 runs (40 atoms, spin-polarised): 34 s (24 k-points, 7 steps) and 49 s (96 k-points, 2 steps) on 16 vCPUs (AMD EPYC).", "PBEsol+U single point with band energies, 2 runs (40 atoms, 96 k-points, spin-polarised): 42 s (bands at 25 k-points) and 65 s (bands at 69 k-points) on 16 vCPUs (AMD EPYC).", "PBEsol+U DFPT permittivity and Born charges with their ground state (40 atoms, 40 k-points, 160-point k-mesh for the field's response in a reduced basis, spin-polarised): 13 min on 32 vCPUs (Intel Xeon).", "phonopy, phonon spectrum and thermal properties from given force constants (20 atoms): 10 s on 4 vCPUs (AMD EPYC).", "phonopy, phonon density of states from given force constants (20 atoms): 5 s on 4 vCPUs (AMD EPYC).", "phonopy, phonon dispersion from given force constants (20 atoms): 2 s on 4 vCPUs (AMD EPYC).", "Together these used 141 vCPU-hours."]}}